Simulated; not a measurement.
{"formula": "CaNb2O6", "space_group": "Pbcn", "property": "the electronic and static permittivities, Born charges and optical vibrations at Γ", "method": {"name": "the dielectric response, starting from the crystal as relaxed in B3LYP", "program": "our DFT code", "run_in": "B3LYP", "by_quantity": ["birefringence: B3LYP, of the electrons alone, at long wavelengths; in size", "refractive index: B3LYP, of the electrons alone, at long wavelengths"], "in_general": "Perturbation theory gives the electronic permittivity and, except in most magnets, the Born charges. Where it can't take the ground state's functional, another stands in. Harmonic vibrations give the ions' part. Against measurements, r²SCAN's electronic permittivity was typically 5% off (HSE06's 2%), at worst 31% high or 66% low, and the top frequency 3%. Across 120 crystals, r²SCAN's static permittivity was typically 4% off below 20, and 21% above. Our DFT code gives the electrons' response and force constants. A repeat uses VASP. Our own scripts take slopes where runs give only forces or Berry phases, impose symmetry and sum rules, find the modes, and apply Gonze and Lee's formulas.", "caveats": ["Our DFT code calculated the response to a field and the vibrations at Γ by perturbation theory in B3LYP, for the relaxed crystal. The force constants come from a coarser k-mesh than usual, and are corrected by the change that r²SCAN shows between the two. The field's k-mesh was a little too coarse. So the response is corrected by two thirds of the change that r²SCAN shows from that mesh to a converged one, since HSE06's electronic permittivity changed by about that share in our tests."]}, "structure": {"cell": {"a": 15.071, "b": 5.935, "c": 5.237}, "sites": [["Ca", "4c", 0, 0.2083, 0.25], ["Nb", "8d", 0.1657, 0.318, 0.7158], ["O", "8d", 0.0878, 0.1127, 0.607], ["O", "8d", 0.1035, 0.4232, 1.0146], ["O", "8d", 0.2442, 0.3568, 0.3912]], "relaxed_in": "B3LYP", "starting_structure": "a measured one from the Crystallography Open Database"}, "values": {"electronic_permittivity": 4.07, "static_permittivity": 19.5, "refractive_index": 2.018, "birefringence": 0.119, "lowest_optical_vibration_at_Γ_in_cm⁻¹": 56, "highest_vibration_at_Γ_without_the_longitudinal_shift_in_cm⁻¹": 909, "highest_vibration_at_Γ_with_the_longitudinal_shift_in_cm⁻¹": 909}, "notes_on_the_results": {"notes": ["Our DFT code calculated the response to a field and the vibrations at Γ by perturbation theory in B3LYP, for the relaxed crystal. The force constants come from a coarser k-mesh than usual, and are corrected by the change that r²SCAN shows between the two. The field's k-mesh was a little too coarse. So the response is corrected by two thirds of the change that r²SCAN shows from that mesh to a converged one, since HSE06's electronic permittivity changed by about that share in our tests. Uncorrected, its mean is 4.07.", "Electronic permittivity ε∞, with the ions held: 3.91 along a, 3.93 along b and 4.39 along c, with a mean of 4.07. Well below the gap and above the vibrations, the mean gives a refractive index of 2.018, and the birefringence is 0.119.", "Born charges in e, as means over directions: Ca +2.89 (principal values +2.49, +2.53 and +3.66), Nb +5.68 (principal values +4.57, +5.75 and +6.72), O1 −2.11 (principal values −3.79, −1.43 and −1.10), O2 −2.52 (principal values −4.19, −2.15 and −1.24), O3 −2.49 (principal values −4.50, −2.16 and −0.83).", "Static permittivity, with the ions free and the cell held: 16.2 along a, 17.5 along b and 24.8 along c, with a mean of 19.5. Of the 15.4 that the ions add to the mean, 2.59 comes from the vibration at 231 cm⁻¹ (kinetic energy 69% O and 24% Nb), 2.01 from that at 235 cm⁻¹ (48% Ca, 41% O and 11% Nb) and 2.00 from that at 230 cm⁻¹ (50% O and 48% Nb). The lowest vibration that adds 0.1 or more is at 114 cm⁻¹ (42% Nb, 33% O and 26% Ca), and adds 0.13. The polar vibrations' mean frequency, weighted by what each adds and taken over inverse squares, is 221 cm⁻¹.", "Optical vibrations at Γ, without the longitudinal shift, run from 56 to 909 cm⁻¹, and number 105. The lowest one's kinetic energy is 65% Nb and 33% O, and the highest one's 85% O and 15% Nb. With the field that a long polar wave brings, the highest frequency in any direction is 909 cm⁻¹."]}, "run_times": {"this_calculation": ["Our DFT code, B3LYP DFPT Γ-point phonons with their ground state (36 atoms, 12 k-points): 25 min on 32 vCPUs (AMD EPYC).", "Our DFT code, r²SCAN DFPT Γ-point phonons with their ground state, 2 runs (36 atoms): 11 min (12 k-points) and 13 min (24 k-points) on 16 vCPUs (Intel Xeon).", "Our DFT code, B3LYP single point (36 atoms, 9 k-points): 42 s on 16 vCPUs (AMD EPYC).", "Our DFT code, B3LYP DFPT permittivity and Born charges with their ground state (36 atoms, 9 k-points): 11 min on 16 vCPUs (Intel Xeon).", "Our DFT code, r²SCAN DFPT permittivity and Born charges with their ground state, 2 runs (36 atoms): 64 s (9 k-points) and 3.4 min (24 k-points, 96-point k-mesh for the field's response in a reduced basis) on 16 vCPUs (AMD EPYC).", "Together these used 24 vCPU-hours."]}}